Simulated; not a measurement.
{"formula": "ZnSnSb2", "space_group": "I-42d", "property": "phonon-limited carrier mobility", "of": {"carriers": "electrons"}, "method": {"name": "An attempt at the Boltzmann equation with all phonons and electron–phonon matrix elements in PBEsol at the structure given", "program": "ABINIT 10.8.3"}, "notes": ["The remaining notes are on the crystal's structure and ground state.", "With spin–orbit coupling a gap in r²SCAN+rVV10 is usually too narrow, so it needn't be nearer the real one than the gap without."], "caution": "Some of these results are doubtful; see the notes after them.", "structure": {"cell": {"a": 6.28, "c": 12.601}, "sites": [["Zn", "4a", 0, 0, 0], ["Sn", "4b", 0, 0, 0.5], ["Sb", "8d", 0.2233, 0.25, 0.125]], "relaxed_in": "r²SCAN+rVV10", "starting_structure": "a calculated one from the Materials Project"}, "values": {"drift_mobility_300K_cm2_per_V_s": null}, "ground_state": {"method": "r²SCAN+rVV10", "program": "our DFT code", "energy_above_hull_meV_per_atom": 0, "magnetic_order": "none"}, "notes_on_the_results": {"notes": ["No value is given, since we calculate the scattering in PBEsol, in which this crystal's valence and conduction bands overlap or lie under 0.1 eV apart, or else meet once spin–orbit coupling is added.", "The remaining notes are on the crystal's structure and ground state.", "In r²SCAN+rVV10, a gap as narrow as this crystal's is often half the real one, or less."], "on_the_method": {"known_error": "It leaves out defects, dopants, polarons and two-phonon scattering, and our tests, in which ten mobilities came out 0.7 to 3.2 times those measured, had no run that failed a check, as this one did."}}, "run_times": {"this_property": ["ABINIT, PBEsol search for band valleys with its ground state (8 atoms): 8.2 min on 32 vCPUs (AMD EPYC)."]}}